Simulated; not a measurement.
{"formula": "C5H9N2NaO6", "space_group": "P-1", "property": "Bader charges", "method": {"name": "r²SCAN+rVV10, with Bader's analysis of the density", "program": "our DFT code", "known_error": "In our tests on over 100 crystals, our DFT code's and VASP's mean charges of an element differed by 0.01 e in the median, and by about 0.3 e at most, in perchlorates, where our DFT code's match a calculation with all the electrons."}, "notes": ["Sites are numbered by element in the order of the structure's list, and are given only where an element's atoms differ by 0.05 e or more.", "A Bader charge is not an oxidation state: in a salt it's usually smaller, and in an alloy it also counts how the atoms share the space.", "Our own script averages the atoms' charges, and gives any maximum of the density on a bond between two like atoms of a non-metal or metalloid to those atoms.", "The remaining notes are on the crystal's structure and ground state.", "The gap in r²SCAN+rVV10 is typically 20 to 30% too narrow, by our tests."], "values": {"mean_charges_e": {"Na": 0.9, "C": 0.44, "O": -1.02, "N": -0.52, "H": 0.45}, "charges_of_unlike_sites_e": {"C1": -0.02, "C2": 0.64, "C3": -0.02, "C4": 1.32, "C5": 0.3, "O1": -1.26, "O2": -1.26, "O3": -0.55, "O4": -1.26, "O5": -1.27, "O6": -0.52, "N1": 0.27, "N2": -1.31, "H1": 0.62, "H2": 0.63, "H3": 0.08, "H4": 0.12, "H5": 0.61, "H6": 0.59, "H7": 0.16, "H8": 0.62, "H9": 0.63}, "mean_basin_volumes_Å3": {"Na": 8.4, "C": 9.0, "O": 18.3, "N": 10.8, "H": 3.1}}, "structure": {"cell": {"a": 6.319, "b": 6.742, "c": 10.869, "alpha": 74.98, "beta": 77.78, "gamma": 77.07}, "sites": [["Na", "2i", 0.2432, 0.0985, 0.4498], ["C", "2i", 0.2557, 0.35, 0.9231], ["C", "2i", 0.3006, 0.7751, 0.0858], ["C", "2i", 0.3329, 0.2779, 0.038], ["C", "2i", 0.404, 0.3618, 0.803], ["C", "2i", 0.4385, 0.7835, 0.9669], ["O", "2i", 0.0325, 0.9239, 0.3659], ["O", "2i", 0.0913, 0.4006, 0.3214], ["O", "2i", 0.1402, 0.8794, 0.863], ["O", "2i", 0.3373, 0.4336, 0.6953], ["O", "2i", 0.4747, 0.7681, 0.5003], ["O", "2i", 0.4645, 0.8866, 0.747], ["N", "2i", 0.3444, 0.854, 0.8526], ["N", "2i", 0.374, 0.7069, 0.197], ["H", "2i", 0.0373, -0.0054, 0.7076], ["H", "2i", 0.0621, 0.5313, 0.6822], ["H", "2i", 0.0818, 0.4039, 0.9198], ["H", "2i", 0.1248, 0.8295, 0.089], ["H", "2i", 0.1539, 0.828, 0.3286], ["H", "2i", 0.1758, 0.5123, 0.2988], ["H", "2i", 0.2251, 0.2723, 0.1305], ["H", "2i", 0.4272, 0.6588, 0.5724], ["H", "2i", 0.466, 0.3017, 0.5717]], "relaxed_in": "r²SCAN+rVV10", "starting_structure": "a measured one from the Crystallography Open Database"}, "ground_state": {"method": "r²SCAN+rVV10", "program": "our DFT code", "energy_above_hull_meV_per_atom": 273, "magnetic_order": "none"}, "notes_on_the_results": {"notes": ["The remaining notes are on the crystal's structure and ground state.", "Its volume ends 6% smaller than in the measured structure from which it began. The calculation leaves out thermal and zero-point expansion."]}, "run_times": {"this_property": ["Our DFT code, r²SCAN+rVV10 single point with Bader charges (46 atoms, 108 k-points): 27 s on 16 vCPUs (AMD EPYC)."]}}